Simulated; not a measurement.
{"formula": "Cd2TeSe", "space_group": "I-42d", "property": "point defect", "of": {"defect": "In on Cd's site"}, "method": {"name": "HSE06 supercell at one k-point, with the atoms held where r²SCAN+rVV10 left them after a search in PBEsol, and corrected for its size", "program": "VASP 6.6.1, with our DFT code for the band gap and the permittivities, and pydefect 0.10.1 for the correction", "known_error": "Twenty donors' levels were 0.13 eV from measured ones on average, but the eight deeper than 0.1 eV were 0.3 off and the worst 1.2."}, "notes": ["Charges from +1 to −1 were calculated, in a supercell of 48 atoms whose images lie 11.8 Å apart. There, at one mean-value k-point, away from Γ, VASP relaxed ten defect structures with PBEsol, and then, with r²SCAN+rVV10, the best at each charge that the defect held. A relaxation stops, often at its first step in the second functional, once it is predicted to gain under 4 meV more in the first or 8 meV in the second, and that gain is counted. One that runs out of steps may have up to 50 meV left. The size correction (after Kumagai and Oba) uses a static permittivity of 10.3.", "Only the nearest neighbours are listed, so longer bonds may be left out.", "A shallow level's depth isn't the hybrid's own, since the model takes its mass and permittivity from the study in r²SCAN.", "The remaining notes are on the crystal's structure and ground state.", "Without spin–orbit coupling, a narrow gap in r²SCAN+rVV10 of a compound of Sb, Te, Hg or Tl can be too wide as well as too narrow.", "With spin–orbit coupling a gap in r²SCAN+rVV10 is usually too narrow, so it needn't be nearer the real one than the gap without."], "structure": {"cell": {"a": 6.308, "c": 12.609}, "sites": [["Cd", "8d", 0.2721, 0.25, 0.125], ["Te", "4a", 0, 0, 0], ["Se", "4b", 0, 0, 0.5]], "relaxed_in": "r²SCAN+rVV10", "starting_structure": "a calculated one from the Alexandria database"}, "values": {"host_band_gap_eV": 1.47, "stable_charges": [1, 0], "transition_levels": [{"charges": "+1/0", "above_valence_band_eV": 1.45, "below_conduction_band_eV": 0.01, "kind": "shallow donor"}]}, "ground_state": {"method": "r²SCAN+rVV10", "program": "our DFT code", "energy_above_hull_meV_per_atom": 7, "magnetic_order": "none"}, "notes_on_the_results": {"notes": ["VASP then ran HSE06 on two of the defect's structures and on the perfect cell, with the atoms held. Those are the states that were stable in r²SCAN or might become so, and the hybrid hasn't tested any other charge. The valence-band top is the perfect cell's highest level, moved by r²SCAN's step from its k-point to the true top, and the gap of 1.5 eV is HSE06's by our DFT code. These values leave out spin–orbit coupling, which narrows the ground state's gap by 0.19 eV.", "As the Fermi level rises through the gap, the defect's charge goes from +1 to 0. (+1/0) is shallow: no deeper state of its electron was found, and a hydrogen-like model with a calculated band mass of 0.11 free-electron masses binds it by roughly 0.014 eV. No negative state was found to be stable in the gap.", "Counting from the valence-band top, the study from r²SCAN+rVV10's energies, in the same gap, has (+1/0) shallow, about 0.014 eV from the conduction-band bottom by a hydrogen-like model.", "At a charge of +1, it has 2 Se at 2.62 Å and 2 Te at 2.78 Å, where Cd had 2 Se at 2.65 Å and 2 Te at 2.81 Å."]}, "run_times": {"this_property": ["Our DFT code, r²SCAN single point, 2 runs (8 atoms): 8 s (36 k-points) and 12 s (147 k-points) on 4 vCPUs (AMD EPYC).", "Our DFT code, r²SCAN single point with band energies, 3 runs (8 atoms): from 8 s (75 k-points, bands at 4 k-points) to 13 s (36 k-points, bands at 39 k-points) on 4 vCPUs (AMD EPYC), summing to 30 s.", "Our DFT code, HSE06 single point (8 atoms, 75 k-points): 37 s on 16 vCPUs (AMD EPYC).", "Our DFT code, r²SCAN DFPT Γ-point phonons, permittivity and Born charges with their ground state (8 atoms, 5×5×5 k-mesh, 7×7×7 k-mesh for the density and further k-points of its own for the field's response): 2.1 min on 16 vCPUs (AMD EPYC).", "pydefect, finite-size charge corrections, 16 runs: 2 to 3 s each on 4 vCPUs, summing to 33 s.", "Its runs, timed or not, include those on the perfect crystal, and the semilocal search for the defect's structures."]}}